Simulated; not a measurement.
{"formula": "CdO", "space_group": "Fm-3m", "property": "barrier to an ion's migration", "of": {"ion": "Cd", "charge": 2, "mechanism": "vacancy", "path": "the easiest"}, "method": {"name": "r²SCAN in a supercell, on paths from nudged elastic bands in the learned potential PET-MAD", "program": "The DFT code, with UPET 0.3.1 and ASE 3.30 for the paths", "known_error": "For doubly charged ions in crystals without moments we have compared only four barriers with measurements, which plain r²SCAN missed by 0.1 to 0.3 eV, three of them too low."}, "notes": ["The barrier is the least energy, above the lowest form of one isolated vacancy, at which the hops that were found join into an endless path. The energy to make the vacancy, its binding to other defects, and zero-point motion are left out.", "The potential's own values, the neighbours at the saddle and the size corrections come from structures that the learned potential PET-MAD relaxed and DFT didn't. The potential was trained on r²SCAN, and has no notion of charge.", "Each energy has its own size correction, for the strain between the defect and its periodic copies, which the potential finds in a cell of 324 atoms. By a sum over point charges, the charge's interaction with its copies makes the barrier too high by about 1.0 eV divided by the static permittivity, which wasn't calculated.", "Fixed settings of the search for hops, unless a run says otherwise: BFGS relaxes the defect's forms to 0.015 eV/Å or for 150 steps, whichever comes first. A band starts with 5 to 9 images between its ends, and has springs of 1 eV/Å² and the improved tangent. FIRE moves it to 0.3 eV/Å or for 25 steps, and then, with its top image climbing and looser limits for the others, to 0.04 eV/Å or for 80 steps. A band that passes a resting place is split there. A top image that hasn't settled is then moved on its own, by BFGS. A hop is given up if its ends relax to other places, if over 0.12 eV/Å is left on its top image, or if an atom jumps over 2.2 Å between images. In a larger cell BFGS relaxes each form and saddle to 0.01 eV/Å or for 110 steps, with a saddle kept from moving along its band. Any band still running 120 minutes into the search is stopped, and so is any relaxation at 180 minutes.", "Fixed settings of DFT's correction of a hop: it takes up to 10 quasi-Newton steps, which start from the potential's force constants and move no atom over 0.2 Å. They end once the next is predicted to change the energy by under 0.02 eV, or 0.06 after the last that is allowed, and that change is added. A saddle whose first forces reach 0.15 eV/Å (rms) is also tested by a step off it, if any step is left.", "The remaining notes are on the crystal's structure and ground state.", "The gap of an oxide of Zn, Cd, In or tetravalent Sn in r²SCAN is often half the real one."], "caution": "Some of these results are doubtful; see the notes after them.", "structure": {"cell": {"a": 4.706}, "sites": [["Cd", "4a", 0, 0, 0], ["O", "4b", 0.5, 0.5, 0.5]], "relaxed_in": "r²SCAN", "starting_structure": "a measured one from the Crystallography Open Database"}, "values": {"barrier_eV": 1.14, "path_crosses_the_crystal": "in all three directions", "hops_calculated_in_DFT": [{"between": "two Cd sites", "length_Å": 3.33, "direction": "along ⟨110⟩", "saddle_above_the_lowest_form_eV": 1.14}], "neighbours_of_the_moving_ion": {"at_the_limiting_saddle": "2 O at 2.01 Å, 4 more O at 2.87 Å and 4 Cd at 2.98 Å", "nearest_other_atom_there": "Cd at 3.76 Å", "nearest_O_there_had_they_not_moved": "1.66 Å", "nearest_O_when_it_is_on_its_lattice_site": "6 at 2.35 Å"}, "size_correction_in_the_barrier_eV": -0.07, "by_the_learned_potential_alone": {"barrier_eV": 1.11, "energies_along_the_limiting_hop_without_size_correction_eV": [0.0, 0.38, 0.95, 1.18, 0.99, 0.41, 0.0], "limiting_hop_bows_by_Å": 0.0}}, "ground_state": {"method": "r²SCAN", "program": "dft", "energy_above_hull_meV_per_atom": 0, "magnetic_order": "none"}, "notes_on_the_results": {"notes": ["The supercell has 54 atoms and repeats every 10.0 Å, with the crystal's lattice held. The vacancy is made by removing Cd²⁺, against a uniform background charge, so no polaron goes with it. The crystal's gap is too narrow to tell whether the vacancy keeps that charge, or passes some of it to the bands.", "For the vacancy and the saddle, DFT's energy is that of a structure which the potential relaxed and DFT didn't, since DFT's forces on it were already small.", "On the potential's vacancy and saddle, r²SCAN found forces of 0.03 eV/Å (rms), so small that the energy to be gained by relaxing was only estimated.", "In the supercell the potential has 1.18 eV for the saddle that limits its own easiest path, and on the same structures, with no atom moved, a second potential, PET-OMat, has 1.20 eV.", "The search follows a limited number of forms and hops, and can miss a lower path. Of 2 candidate hops, 1 was followed to a saddle.", "The remaining notes are on the crystal's structure and ground state.", "Learned potentials relaxed some other structures of this formula and put them higher, and DFT didn't calculate them, so one may still be lower."]}, "run_times": {"this_property": ["The learned potential PET-MAD, relaxations and nudged elastic bands for a vacancy's hops (53 atoms, at least 1 path, minima and saddles relaxed again with 323 atoms): 44 s on 16 vCPUs (Intel Xeon).", "The learned potential PET-MAD, finite-difference Hessian to precondition DFT's steps, 2 runs (53 atoms): 32 to 39 s each on 4 vCPUs (AMD EPYC).", "r²SCAN single point, 2 runs (53 atoms, 5×5×5 k-mesh, charged cell): 21 s to 2.4 min each on 16 vCPUs.", "Together these used 60 vCPU-minutes."]}}